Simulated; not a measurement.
{"formula": "Y2TiSnO7", "space_group": "Imma", "property": "Seebeck coefficient against doping and temperature", "of": {"carriers": "electrons"}, "method": {"name": "Boltzmann equation at a constant relaxation time, on r²SCAN's bands with spin–orbit coupling", "program": "The DFT code and BoltzTraP2 26.3.1", "known_error": "In our only tests with gaps over 1 eV in r²SCAN, on three oxides and TiCoSb, whose gaps reach 2.2 eV, it fell short of all 14 measured coefficients, typically by a third."}, "notes": ["BoltzTraP2 interpolated the bands from 129 k-points that symmetry leaves distinct, and misses further points near the edges by about 4 meV.", "Each mass is that of one parabolic band with as many electrons and the same conductivity or Seebeck coefficient.", "The values without an axis are for grains of all orientations side by side.", "While one sign of carrier conducts, the coefficient depends on how the relaxation time changes with energy, and not on its length. The second set of values has scattering in proportion to the density of states, which in doped crystals missed measurements by more, nearly always falling short, and sometimes had the wrong sign.", "Doping only moves the Fermi level in the static crystal's bands, which is crude at 10²¹ per cm³. Phonon drag and polarons are left out, and whether the crystal can be so doped or so heated isn't calculated.", "The remaining notes are on the crystal's structure and ground state.", "In a wide-gap oxide of Ti, V, Nb, Ta, Mo or W, the gap in r²SCAN is typically 0 to 15% below the measured edge of absorption, by our tests."], "caution": "Some of these results are doubtful; see the notes after them.", "structure": {"cell": {"a": 7.226, "b": 7.263, "c": 10.255}, "sites": [["Y", "4a", 0, 0, 0], ["Y", "4c", 0.25, 0.25, 0.25], ["Ti", "4b", 0, 0, 0.5], ["Sn", "4d", 0.25, 0.25, 0.75], ["O", "4e", 0, 0.25, 0.1265], ["O", "4e", 0, 0.25, 0.4303], ["O", "4e", 0, 0.25, 0.8435], ["O", "16j", 0.2039, 0.0354, 0.6246]], "relaxed_in": "r²SCAN", "starting_structure": "a calculated one from the Materials Project"}, "values": {"net_doping_per_cm3": [1e+18, 1e+19, 1e+20, 1e+21], "seebeck_coefficient_microvolt_per_K": {"300 K": [-581, -384, -198, -73], "600 K": [-702, -505, -311, -148], "900 K": [-780, -582, -385, -202]}, "seebeck_coefficient_with_scattering_by_density_of_states_microvolt_per_K": {"300 K": [-512, -316, -132, 0], "600 K": [-618, -420, -225, -54], "900 K": [-693, -494, -298, -114]}, "seebeck_coefficient_by_axis_microvolt_per_K": {"a": {"300 K": [-582, -385, -198, -62], "600 K": [-686, -488, -293, -118], "900 K": [-749, -551, -354, -165]}, "b": {"300 K": [-582, -385, -200, -87], "600 K": [-722, -524, -332, -176], "900 K": [-808, -610, -413, -232]}, "c": {"300 K": [-578, -381, -195, -63], "600 K": [-687, -489, -294, -122], "900 K": [-754, -556, -359, -173]}}, "conductivity_over_relaxation_time_1e18_per_ohm_m_s": {"300 K": [0.012, 0.12, 1.2, 7.7], "600 K": [0.0077, 0.077, 0.74, 5.5], "900 K": [0.0048, 0.048, 0.47, 3.9]}, "conductivity_over_relaxation_time_by_axis_1e18_per_ohm_m_s": {"a": {"300 K": [0.013, 0.13, 1.2, 7.8], "600 K": [0.0076, 0.076, 0.72, 5.1], "900 K": [0.0042, 0.042, 0.41, 3.2]}, "b": {"300 K": [0.016, 0.16, 1.5, 10], "600 K": [0.01, 0.1, 1.0, 8.1], "900 K": [0.0073, 0.073, 0.72, 6.4]}, "c": {"300 K": [0.0086, 0.086, 0.8, 5.1], "600 K": [0.005, 0.05, 0.48, 3.3], "900 K": [0.0028, 0.028, 0.27, 2.2]}}, "fermi_level_above_the_conduction_band_bottom_eV": {"300 K": [-0.11, -0.05, 0.02, 0.13], "600 K": [-0.3, -0.18, -0.06, 0.08], "900 K": [-0.53, -0.35, -0.17, 0.02]}, "conductivity_mass_in_electron_masses": {"300 K": [2.3, 2.3, 2.4, 3.7], "600 K": [3.7, 3.7, 3.8, 5.1], "900 K": [5.9, 5.9, 6.1, 7.2]}, "seebeck_mass_in_electron_masses": {"300 K": [2.0, 2.0, 2.0, 2.5], "600 K": [2.5, 2.5, 2.6, 3.0], "900 K": [3.1, 3.1, 3.1, 3.3]}, "highest_power_factor_over_relaxation_time_1e10_W_per_m_K2_s": {"300 K": 4.9, "600 K": 12, "900 K": 16}, "doping_at_that_power_factor_per_cm3": {"300 K": 2e+20, "600 K": 9e+20, "900 K": 1e+21}, "seebeck_coefficient_at_that_power_factor_microvolt_per_K": {"300 K": -138, "600 K": -154, "900 K": -202}, "gap_of_these_bands_eV": 3.39}, "ground_state": {"method": "r²SCAN", "program": "dft", "energy_above_hull_meV_per_atom": 10, "magnetic_order": "none"}, "notes_on_the_results": {"notes": ["The bands have a gap of 3.39 eV, against a gap of 3.39 eV without spin–orbit coupling.", "Within 0.3 eV of their bottom, the conduction bands have minima at Γ (one valley), at the zone-boundary point k = (0, 0, 1) (one valley, 0.25 eV higher) and at the zone-boundary point k = (0, 0, 1) (one valley, 0.27 eV higher). Here k is in the reciprocal axes of the conventional cell. Valleys with a barrier of under 15 meV between them count as one.", "The highest power factor is sought among the dopings of 10¹⁷ to 10²¹ per cm³ that give the coefficient the carriers' own sign, and leave the Fermi level within 0.5 eV of the gap. At 900 K it is still rising at one of those limits."]}, "run_times": {"this_property": ["r²SCAN+SOC single point with band energies, 3 runs (22 atoms, 48 k-points): from 18 s (bands at 27 k-points) to 39 s (bands at 114 k-points) on 16 vCPUs (AMD EPYC), summing to 78 s.", "BoltzTraP2, band interpolation and Boltzmann transport (22 atoms, 17 bands, 129 irreducible k-points): 7 s on 4 vCPUs (AMD EPYC).", "BoltzTraP2, band interpolation and search for valleys (22 atoms, 17 bands, 129 irreducible k-points): 3 s on 4 vCPUs (AMD EPYC).", "Together these used 21 vCPU-minutes."]}}